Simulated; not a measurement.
{"formula": "Sc4ZrCo5", "space_group": "P4/mmm", "property": "Bader charges", "method": {"name": "r²SCAN, with Bader's analysis of the density", "program": "our DFT code", "known_error": "In our tests on over 100 crystals, our DFT code's and VASP's mean charges of an element differed by 0.01 e in the median, and by about 0.3 e at most, in perchlorates, where our DFT code's match a calculation with all the electrons."}, "notes": ["Sites are numbered by element in the order of the structure's list, and are given only where an element's atoms differ by 0.05 e or more.", "A Bader charge is not an oxidation state: in a salt it's usually smaller, and in an alloy it also counts how the atoms share the space.", "Our own script averages the atoms' charges, and gives any maximum of the density on a bond between two like atoms of a non-metal or metalloid to those atoms.", "Electrons between the atoms, as in an electride, count as an atom's unless the density has a maximum there.", "The remaining notes are on the crystal's structure and ground state.", "r²SCAN puts the magnetic metals Cr, Fe and Co too low in energy beside many of their compounds, so one that has been made can seem unstable, most of all where that element is among its competing phases.", "r²SCAN can give a metal moments that are too large, or that the real one lacks, and can choose the wrong order."], "structure": {"cell": {"a": 3.157, "c": 15.773}, "sites": [["Sc", "2g", 0, 0, 0.2032], ["Sc", "2g", 0, 0, 0.401], ["Zr", "1a", 0, 0, 0], ["Co", "1d", 0.5, 0.5, 0.5], ["Co", "2h", 0.5, 0.5, 0.0976], ["Co", "2h", 0.5, 0.5, 0.3002]], "relaxed_in": "r²SCAN", "starting_structure": "a calculated one from the Alexandria database"}, "values": {"mean_charges_e": {"Sc": 1.43, "Zr": 1.35, "Co": -1.42}, "charges_of_unlike_sites_e": {"Co1": -1.44, "Co2": -1.35, "Co3": -1.46}, "mean_basin_volumes_Å3": {"Sc": 10.8, "Zr": 13.9, "Co": 20.0}}, "ground_state": {"method": "r²SCAN", "program": "our DFT code", "energy_above_hull_meV_per_atom": 9, "magnetic_order": "ferromagnetic"}, "run_times": {"this_property": ["Our DFT code, r²SCAN single point with Bader charges (10 atoms, 576 k-points, spin-polarised): 39 s on 16 vCPUs (AMD EPYC)."]}}